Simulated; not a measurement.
{"formula": "Mg2ZrPt3", "space_group": "P-3m1", "property": "relaxed structure and formation energy", "method": {"name": "r²SCAN", "program": "our DFT code", "known_error": "On alloys and other crystals with few anions or none in our tests, it missed measured formation enthalpies by 0.05 eV per atom and volumes by 1.5% on average. Its competing phases and elements may have used any of our builds. Put on one zero, their energies agreed within 0.13 meV per atom in nine of ten, but about one magnetic run in fifty ended in another state."}, "notes": ["The values with spin–orbit coupling rest on a further run, with no atom moved. All the others leave it out. In our tests on six compounds, our DFT code and VASP differed by 0.01 eV per atom on average in the coupling's effect on the formation energy.", "The hull is built from a list of measured and predicted phases of these elements, in the same method. Most of those were relaxed by a learned potential and then loosely by DFT, which in a few left the potential's cell as it was.", "In our tests the cohesive energies of 22 transition metals missed by 0.4 eV per atom on average, and a compound carries its elements' errors in proportion.", "The states at the Fermi level are averaged over about 0.1 eV.", "A label such as Mg1 counts that element's sites, in the structure's order.", "The formation energy is relative to hcp Mg, ω-Zr (lower in r²SCAN than its usual form) and fcc Pt.", "Our list of phases has no other structure of this formula, so none was compared."], "values": {"formation_energy_eV_per_atom": -0.975, "energy_above_hull_meV_per_atom": 36, "cohesive_energy_eV_per_atom": 5.33, "band_gap_eV": 0.0, "states_at_fermi_level_per_eV_per_atom": 0.47, "unenhanced_sommerfeld_coefficient_mJ_per_K2_per_mol_of_atoms": 1.1, "density_g_per_cm3": 11.92, "volume_Å3_per_atom": 16.83, "magnetic_order": "none", "formation_energy_with_spin_orbit_eV_per_atom": -0.94, "band_gap_with_spin_orbit_eV": 0.0, "states_at_fermi_level_with_spin_orbit_per_eV_per_atom": 0.46, "dimensions_of_bonding": 3, "is_polar": false, "nearest_neighbours_Å": {"Mg–Pt": 2.72, "Zr–Pt": 2.72}, "neighbours": {"Mg1": "8 Pt (2 at 2.77 and 6 at 2.81 Å) and 6 Mg at 3.17 Å", "Mg2": "8 Pt (2 at 2.79 and 6 at 2.82 Å) and 6 Zr at 3.25 Å", "Mg3": "8 Pt (1 at 2.72, 3 at 2.76 and 4 at 2.83 Å), 3 Mg at 3.17 Å and 3 Zr at 3.27 Å", "Zr": "8 Pt at 2.72 to 2.86 Å and 6 Mg (3 at 3.25 and 3 at 3.27 Å)", "Pt1": "5 Mg (1 at 2.77, 1 at 2.79 and 3 at 2.83 Å), 3 Zr at 2.80 Å and 6 Pt (3 at 3.20 and 3 at 3.21 Å)", "Pt2": "4 Zr (3 at 2.79 and 1 at 2.86 Å), 4 Mg (3 at 2.82 and 1 at 2.83 Å) and 6 Pt (3 at 3.21 and 3 at 3.29 Å)", "Pt3": "7 Mg (1 at 2.72, 3 at 2.76 and 3 at 2.81 Å), 1 Zr at 2.72 Å and 6 Pt (3 at 3.20 and 3 at 3.27 Å)"}, "lowest_mixture_of_other_formulas": [{"formula": "MgPt", "space_group": "P4/mmm", "share_of_atoms": 0.667, "formation_energy_eV_per_atom": -0.912, "structure_is_by_analogy": true}, {"formula": "ZrPt", "space_group": "Cmcm", "share_of_atoms": 0.333, "formation_energy_eV_per_atom": -1.207, "structure_is_from": "the Materials Project"}], "energy_above_that_mixture_meV_per_atom": 36}, "structure": {"cell": {"a": 4.579, "c": 11.122}, "sites": [["Mg", "1a", 0, 0, 0], ["Mg", "1b", 0, 0, 0.5], ["Mg", "2d", "1/3", "2/3", 0.1579], ["Zr", "2d", "1/3", "2/3", 0.6694], ["Pt", "2c", 0, 0, 0.2489], ["Pt", "2d", "1/3", "2/3", 0.4121], ["Pt", "2d", "1/3", "2/3", 0.9137]], "relaxed_in": "r²SCAN", "before_relaxation": {"source": "a calculated one from the Alexandria database", "space_group": "P-3m1", "cell": {"a": 4.603, "c": 11.233}, "sites": [["Mg", "1a", 0, 0, 0], ["Mg", "1b", 0, 0, 0.5], ["Mg", "2d", "1/3", "2/3", 0.159], ["Zr", "2d", "1/3", "2/3", 0.6703], ["Pt", "2c", 0, 0, 0.2467], ["Pt", "2d", "1/3", "2/3", 0.4153], ["Pt", "2d", "1/3", "2/3", 0.9151]]}}, "notes_on_the_results": {"notes": ["DFT reaches this structure both by itself and after a learned potential has taken the relaxation's first steps. No distortion of lower symmetry was looked for, except any that an order of spins or orbitals brings, so the crystal may be unstable against one.", "No lower state came from starting with parallel spins."]}, "run_times": {"relaxation_and_ground_state": ["The learned potential PET-MAD, first guess at the structure, which DFT may not use (12 atoms): 15 s on 4 vCPUs (AMD EPYC).", "Our DFT code, r²SCAN single point, 6 runs (12 atoms): from 11 s (50 k-points, spin-polarised) to 24 s (605 k-points) on 4 vCPUs (AMD EPYC), summing to 92 s.", "Our DFT code, r²SCAN relaxation (12 atoms, 243 k-points, 6 steps): 12 s on 16 vCPUs (AMD EPYC).", "Our DFT code, r²SCAN relaxation (12 atoms, 72 k-points, 4 steps): 18 s on 4 vCPUs (AMD EPYC).", "Our DFT code, r²SCAN single point with band energies (12 atoms, 243 k-points, bands at 139 k-points): 11 s on 16 vCPUs (AMD EPYC).", "Our DFT code, r²SCAN single point with density of states (12 atoms, 144 k-points, 1,152-point k-mesh for the density of states): 9 s on 16 vCPUs (AMD EPYC).", "Our DFT code, r²SCAN+SOC single point with density of states (12 atoms, 144 k-points, 1,152-point k-mesh for the density of states): 27 s on 16 vCPUs (AMD EPYC).", "Together these used 24 vCPU-minutes."]}}